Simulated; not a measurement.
{"material": "amorphous SiO₂/largely crystalline HfO₂ with an oxide layer of 75% Ba and 25% Ge", "family": "dipole layers between amorphous silica and largely crystalline hafnia", "design": {"dopant": "Ba", "codopant": "Ge", "share": 25}, "added_cations_1e14_per_cm2": {"Ba": 5.44, "Ge": 1.81}, "method": "Learned potentials made this structure. NEP89 quenched the two films, and PET-MAD relaxed them, and then, with every mass set to 25 u, melted the middle of the stack at 5000 K, held it at 3200 K for 4.5 ps, cooled it to 1400 K in 9 ps and then to 100 K, and relaxed it. r²SCAN at 500 eV (PAW, Γ point, dipole correction) then relaxed it for up to 12 steps, towards 0.12 eV/Å. Atoms tagged 0 stayed where the potentials put them, and those tagged 2 moved as one body. The undoped stacks' and crystalline oxides' values were calculated beforehand in the DFT code, with the same PAW files. A threshold shift is the vacuum step of a blank, which is the same stack with a layer of HfO₂, less this stack's.", "check_against_measurements": "This method missed its check: for six elements, differences between mean shifts were 0.32 V off, where 0.25 was allowed and predicting no change gives 0.44. That supports a large change's direction, and not its size. The other quantities are unchecked. No measured shift was compared for Ba. No measured shift was compared for Ge.", "limits": "There is no silicon channel, gate metal or fixed charge, and the layer was put at the interface by hand. The potentials have no explicit long-range electrostatics. PET-MAD's energies favour large dipoles more than r²SCAN's do, so it probably exaggerates differences between layers. The slab's free faces can set its gap. The melt's height is fixed by an assumed volume for each oxide, which the added thickness mostly repeats.", "note": "This is one small glass. Its step scatters from glass to glass by 0.6 to 1.2 V, depending on the layer, so only the mean of many is a prediction. A state's shares are as the DFT code divides it among the atoms, and another division would give other shares.", "zero_of_the_shifts": "The blank only adds HfO₂ to HfO₂, which should shift nothing, yet its vacuum step lies 0.26 ± 0.05 V from that of the stack with no layer, for an unknown cause. So the zero of these shifts is unsure by about that much, and those from the blank were mostly more negative than the measured ones.", "threshold_shift_of_all_cells_V": {"mean": -1.152, "standard_error": 0.093, "cells": 126, "mean_from_the_stack_with_no_layer": -0.889}, "r2SCAN": {"vacuum_step_hafnia_less_silica_eV": -0.378, "slab_gap_eV": 3.63, "highest_filled_state_shares": {"O": 0.95, "Si": 0.01, "Hf": 0.01, "Ba": 0.02, "Ge": 0.0}, "lowest_empty_state_shares": {"O": 0.68, "Si": 0.2, "Hf": 0.02, "Ba": 0.08, "Ge": 0.01}, "threshold_shift_V": -0.356, "largest_force_left_eV_per_angstrom": 0.092, "dopants": {"Ba": {"effective_coordination_number": 5.41, "oxygen_bond_angstrom": 2.709, "share_of_its_oxygens_on_Si": 0.6, "share_of_its_oxygens_on_Hf": 0.48}, "Ge": {"effective_coordination_number": 4.31, "oxygen_bond_angstrom": 1.793, "share_of_its_oxygens_on_Si": 0.11, "share_of_its_oxygens_on_Hf": 0.78}}, "Si_O_Si_bridges": 41, "oxygens_on_one_Si": 14, "O_O_bonds": 0}, "structure_from_the_learned_potentials": {"cell_angstrom": [10.5, 10.5, 30.0], "elements": "O O Si O O O O O O O Si O O O Si Si O O Si Si O O Si Si O O Si O Si Si O Si Si Si Si Si O Si Si O Si O Si O O O O O Si O O O O O O Si O O O O O O O Si O O Si O O O O O O Hf Hf Hf O O O Hf O O O O O Hf O O O Hf Hf Hf O O O Hf O O O O O Hf O O O O O O O Hf O O O O Hf O Hf O O Hf Hf O O O Hf O O O O O Hf O Hf Hf Hf Hf O Hf O O O Hf O Hf Ba O O O Ba Ge O O O Ge O O Ba O Ba O Ba Ba", "tags": "101000101101001011110110100000111000111111111010111100001000001000010111221122212111221111121222212112122121221211111212211122222221111211122221111111111111111111", "positions_angstrom": [[8.495, 8.718, 10.346], [10.096, 2.97, 6.33], [2.231, 0.084, 11.481], [10.276, 7.886, 8.454], [8.275, 9.634, 7.81], [0.673, 5.413, 7.572], [8.303, 4.896, 10.639], [6.567, 9.819, 5.665], [1.14, 6.218, 9.971], [1.175, 0.066, 12.653], [7.968, 6.648, 6.679], [6.518, 5.7, 13.403], [10.433, 0.871, 7.875], [6.603, 4.826, 8.671], [7.558, 6.802, 14.088], [10.237, 1.318, 6.32], [3.745, 0.759, 17.149], [7.512, 9.207, 18.921], [7.544, 0.735, 16.434], [1.478, 4.934, 10.91], [8.426, 7.992, 5.823], [3.137, 1.459, 11.164], [5.133, 5.655, 12.541], [3.906, 7.888, 8.229], [3.985, 4.951, 13.434], [9.047, 0.356, 5.696], [1.273, 0.52, 8.706], [5.052, 3.951, 6.85], [8.095, 9.594, 6.197], [8.754, 8.41, 8.762], [6.706, 7.315, 15.359], [4.501, 8.511, 11.284], [3.043, 2.529, 9.902], [2.573, 0.771, 6.166], [4.541, 2.48, 7.3], [5.128, 10.182, 6.33], [3.371, 9.466, 11.932], [2.41, 5.432, 13.804], [7.28, 8.187, 11.31], [7.817, 7.931, 12.818], [6.812, 5.293, 10.225], [5.996, 9.204, 11.412], [3.546, 2.054, 16.094], [2.763, 4.048, 10.416], [1.791, 5.722, 12.276], [2.347, 10.496, 7.602], [5.607, 4.729, 11.24], [4.578, 6.407, 8.08], [9.268, 3.568, 10.376], [0.214, 3.957, 11.114], [6.689, 6.886, 10.564], [8.626, 2.346, 11.137], [7.896, 7.128, 8.248], [5.435, 1.147, 7.012], [3.135, 2.264, 6.504], [9.962, 4.317, 7.292], [9.088, 0.127, 16.929], [4.354, 2.448, 8.907], [2.32, 7.533, 7.99], [6.473, 6.124, 6.322], [8.878, 5.3, 6.569], [1.109, 0.936, 5.485], [4.118, 8.385, 9.737], [0.96, 6.769, 8.466], [9.624, 3.639, 8.739], [4.681, 8.892, 7.216], [5.628, 5.337, 7.473], [1.733, 2.042, 9.109], [3.78, 10.468, 5.406], [2.252, 6.866, 14.508], [7.294, 1.49, 17.873], [1.435, 10.149, 10.066], [5.82, 5.732, 22.583], [7.074, 2.23, 24.164], [0.865, 5.748, 20.445], [5.968, 2.312, 20.505], [8.543, 5.734, 22.77], [5.82, 2.231, 22.582], [5.782, 0.481, 24.539], [6.36, 8.13, 17.171], [5.781, 7.487, 24.539], [10.113, 9.215, 18.808], [4.938, 2.298, 15.264], [6.589, 9.93, 16.284], [0.528, 3.983, 24.531], [9.659, 7.483, 23.057], [4.702, 2.355, 19.032], [1.913, 3.984, 20.586], [3.34, 3.472, 16.983], [3.472, 0.469, 19.119], [8.686, 0.498, 19.136], [7.077, 9.229, 24.164], [2.348, 9.178, 18.796], [3.295, 2.233, 22.779], [5.823, 9.228, 22.581], [9.657, 3.982, 23.056], [0.528, 0.482, 24.532], [6.891, 6.543, 18.571], [8.544, 9.232, 22.771], [4.813, 4.015, 20.999], [9.758, 5.722, 19.131], [4.407, 7.485, 23.069], [7.244, 0.668, 20.531], [8.224, 7.481, 24.587], [2.969, 3.983, 24.591], [4.584, 5.497, 18.953], [5.781, 3.985, 24.54], [2.109, 2.092, 18.93], [8.222, 3.983, 24.583], [1.819, 9.231, 24.164], [9.872, 3.974, 20.875], [0.527, 7.482, 24.532], [4.908, 9.276, 18.965], [9.946, 0.39, 20.846], [5.976, 5.78, 20.391], [7.252, 3.949, 19.946], [0.814, 2.158, 20.467], [0.57, 5.727, 22.575], [0.538, 8.734, 15.818], [1.821, 5.73, 24.163], [7.076, 5.733, 24.164], [2.065, 5.785, 18.679], [1.998, 0.406, 20.717], [4.728, 0.503, 20.91], [9.658, 0.483, 23.058], [3.292, 9.235, 22.778], [2.968, 0.483, 24.594], [3.293, 5.734, 22.777], [0.567, 2.23, 22.577], [8.224, 0.481, 24.586], [4.408, 0.483, 23.07], [9.733, 2.28, 19.098], [8.609, 7.465, 19.354], [0.974, 9.19, 20.453], [6.13, 9.294, 20.505], [4.409, 3.985, 23.067], [4.695, 7.436, 20.79], [3.508, 7.424, 19.017], [9.033, 6.31, 14.396], [0.569, 9.228, 22.576], [8.54, 2.232, 22.77], [1.821, 2.232, 24.163], [2.967, 7.483, 24.592], [3.236, 3.9, 18.956], [0.272, 7.948, 13.141], [7.248, 7.469, 20.861], [1.498, 4.316, 14.478], [2.02, 7.438, 20.638], [3.075, 9.291, 15.519], [9.856, 9.032, 16.985], [8.744, 7.702, 17.186], [7.795, 1.608, 15.115], [4.542, 7.121, 12.12], [8.94, 3.975, 19.189], [2.336, 1.495, 15.182], [8.676, 4.124, 17.473], [0.292, 2.128, 13.956], [4.434, 7.603, 17.154], [0.147, 5.604, 16.399], [9.985, 7.562, 20.913], [6.322, 2.046, 13.132], [6.214, 4.052, 16.841]]}, "structure_after_r2SCAN": {"cell_angstrom": [10.5, 10.5, 30.0], "elements": "O O Si O O O O O O O Si O O O Si Si O O Si Si O O Si Si O O Si O Si Si O Si Si Si Si Si O Si Si O Si O Si O O O O O Si O O O O O O Si O O O O O O O Si O O Si O O O O O O Hf Hf Hf O O O Hf O O O O O Hf O O O Hf Hf Hf O O O Hf O O O O O Hf O O O O O O O Hf O O O O Hf O Hf O O Hf Hf O O O Hf O O O O O Hf O Hf Hf Hf Hf O Hf O O O Hf O Hf Ba O O O Ba Ge O O O Ge O O Ba O Ba O Ba Ba", "tags": "101000101101001011110110100000111000111111111010111100001000001000010111221122212111221111121222212112122121221211111212211122222221111211122221111111111111111111", "positions_angstrom": [[8.529, 8.815, 10.306], [10.096, 2.97, 6.33], [2.272, 0.152, 11.467], [10.276, 7.886, 8.454], [8.275, 9.634, 7.81], [0.673, 5.413, 7.572], [8.374, 4.964, 10.602], [6.567, 9.819, 5.665], [1.113, 6.242, 9.975], [1.214, 0.171, 12.623], [7.968, 6.648, 6.679], [6.697, 5.805, 13.329], [10.433, 0.871, 7.875], [6.603, 4.826, 8.671], [7.784, 6.918, 13.929], [10.237, 1.318, 6.32], [4.268, 1.064, 16.762], [8.055, 9.59, 18.578], [8.01, 1.087, 16.092], [1.524, 4.955, 10.883], [8.426, 7.992, 5.823], [3.172, 1.498, 11.123], [5.283, 5.727, 12.527], [3.906, 7.888, 8.229], [4.15, 5.03, 13.415], [9.047, 0.356, 5.696], [1.273, 0.52, 8.706], [5.052, 3.951, 6.85], [8.095, 9.594, 6.197], [8.754, 8.41, 8.762], [7.021, 7.462, 15.219], [4.546, 8.565, 11.258], [3.037, 2.548, 9.87], [2.573, 0.771, 6.166], [4.541, 2.48, 7.3], [5.128, 10.182, 6.33], [3.408, 9.512, 11.913], [2.594, 5.53, 13.73], [7.309, 8.276, 11.244], [7.899, 8.089, 12.721], [6.876, 5.352, 10.198], [6.024, 9.294, 11.316], [4.085, 2.327, 15.681], [2.781, 4.082, 10.317], [1.953, 5.737, 12.202], [2.347, 10.496, 7.602], [5.7, 4.791, 11.218], [4.578, 6.407, 8.08], [9.316, 3.619, 10.364], [0.26, 3.98, 11.099], [6.757, 6.953, 10.509], [8.638, 2.39, 11.059], [7.896, 7.128, 8.248], [5.435, 1.147, 7.012], [3.135, 2.264, 6.504], [9.962, 4.317, 7.292], [9.595, 0.533, 16.546], [4.354, 2.448, 8.907], [2.32, 7.533, 7.99], [6.473, 6.124, 6.322], [8.878, 5.3, 6.569], [1.109, 0.936, 5.485], [4.114, 8.392, 9.73], [0.96, 6.769, 8.466], [9.624, 3.639, 8.739], [4.681, 8.892, 7.216], [5.628, 5.337, 7.473], [1.726, 2.048, 9.087], [3.78, 10.468, 5.406], [2.453, 7.007, 14.333], [7.763, 1.827, 17.533], [1.474, 10.16, 10.063], [6.408, 6.108, 22.19], [7.662, 2.606, 23.772], [1.389, 6.105, 20.054], [6.491, 2.692, 20.105], [9.131, 6.11, 22.377], [6.408, 2.606, 22.19], [6.37, 0.857, 24.147], [6.764, 8.514, 16.912], [6.369, 7.862, 24.146], [10.64, 9.597, 18.408], [5.492, 2.575, 14.91], [7.121, 10.244, 15.9], [1.116, 4.358, 24.138], [10.247, 7.858, 22.665], [5.182, 2.738, 18.656], [2.461, 4.346, 20.15], [3.845, 3.766, 16.524], [4.003, 0.836, 18.726], [9.215, 0.873, 18.774], [7.665, 9.604, 23.772], [2.875, 9.545, 18.421], [3.883, 2.609, 22.386], [6.411, 9.603, 22.188], [10.245, 4.358, 22.664], [1.116, 0.857, 24.139], [7.362, 6.947, 18.229], [9.132, 9.607, 22.378], [5.405, 4.387, 20.634], [10.232, 6.078, 18.78], [4.995, 7.861, 22.676], [7.795, 1.057, 20.17], [8.812, 7.856, 24.195], [3.557, 4.358, 24.198], [5.066, 5.84, 18.58], [6.369, 4.36, 24.147], [2.596, 2.436, 18.489], [8.81, 4.358, 24.19], [2.407, 9.607, 23.772], [10.437, 4.336, 20.488], [1.115, 7.858, 24.139], [5.483, 9.624, 18.549], [10.508, 0.753, 20.45], [6.485, 6.146, 20.01], [7.79, 4.323, 19.581], [1.359, 2.53, 20.068], [1.158, 6.102, 22.182], [0.915, 9.117, 15.394], [2.409, 6.106, 23.77], [7.664, 6.108, 23.772], [2.536, 6.156, 18.266], [2.555, 0.79, 20.327], [5.283, 0.865, 20.5], [10.246, 0.859, 22.666], [3.88, 9.61, 22.386], [3.556, 0.859, 24.201], [3.881, 6.11, 22.384], [1.155, 2.606, 22.184], [8.812, 0.857, 24.193], [4.996, 0.859, 22.677], [10.254, 2.649, 18.715], [9.122, 7.841, 19.003], [1.518, 9.57, 20.059], [6.673, 9.681, 20.127], [4.997, 4.36, 22.675], [5.233, 7.814, 20.397], [3.992, 7.747, 18.652], [9.265, 6.395, 14.108], [1.157, 9.603, 22.184], [9.128, 2.607, 22.378], [2.409, 2.608, 23.77], [3.555, 7.858, 24.199], [3.714, 4.251, 18.462], [0.472, 8.054, 12.917], [7.794, 7.842, 20.506], [1.68, 4.456, 14.449], [2.548, 7.794, 20.256], [3.438, 9.559, 15.18], [10.297, 9.408, 16.618], [9.2, 8.079, 16.827], [8.277, 1.961, 14.784], [4.674, 7.197, 12.107], [9.449, 4.33, 18.817], [2.918, 1.724, 14.745], [9.157, 4.449, 17.106], [0.546, 2.227, 14.141], [4.832, 7.981, 16.796], [0.504, 5.998, 16.144], [10.537, 7.949, 20.514], [6.7, 2.02, 12.782], [6.73, 4.414, 16.354]]}, "run_times": ["melt and quench of 2 cells with the learned potential PET-MAD, 64 runs (162 atoms): 2,371 to 5,927 s each on 4 vCPUs (AMD EPYC, Intel Xeon).", "r²SCAN relaxation, 126 runs (162 atoms): 121 to 983 s each on 16 vCPUs (AMD EPYC, Intel Xeon).", "HSE06 single point, 4 runs (162 atoms): 377 to 1,024 s each on 16 vCPUs (AMD EPYC, Intel Xeon).", "r²SCAN relaxation (162 atoms): 635 s on 16 vCPUs (AMD EPYC)."]}